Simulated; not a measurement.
{"property": "core-level binding energies and their shifts (XPS)", "surface": "bare monoclinic ZrO₂(-111)", "species": "HfCl4 (hafnium tetrachloride), adsorbed whole. Its Hf is bonded to 2 O of the surface; 2 of its Cl are each bonded to 1 Zr of the surface; 1 of its Cl is bonded to 2 Zr of the surface.", "structure_from": "r²SCAN+rVV10 in our DFT code relaxed it, after a search with a learned potential. It's the lowest structure found in which the adsorbate stays whole, and its reactions, which may lead lower, weren't searched for. In that functional it lies at -3.42 eV from the clean slab and the free adsorbate.", "series": ["Core levels after adsorption of compounds of Hf on bare monoclinic ZrO₂(-111), changing the ligands", "Core levels after adsorption of the compounds MCl4 on bare monoclinic ZrO₂(-111), changing the central atom M", "Core levels after adsorption of HfCl4 on bare oxides, changing the oxide", "Core levels after adsorption of HfCl4 on monoclinic ZrO₂(-111), changing how the surface is ended"], "slab": "The slab was cut from the bulk crystal, with 3 trilayers, of which the lowest is held. Its back is bare and relaxed. Here its cell has 72 O, 36 Zr, Hf and 4 Cl in all, on 1.33 nm², which makes 0.75 of the added species per nm².", "definition": "A binding energy is the energy that takes one electron out of that atom's core shell, with the other electrons relaxed and the nuclei held, as in the main line of an X-ray photoelectron spectrum (XPS). It counts from the clean face's vacuum level, with the substrate's own lines held where they are on the clean face, as spectra are aligned in practice. A measured spectrum counts from the sample's Fermi level, and so lies several eV lower, so it's the distances between the lines here, the substrate's included, that compare with one. A shift is this line less the other, so that a positive one is a higher binding energy. Its initial-state part is the change in the depth of the shell's Kohn–Sham level without a hole, and its final-state part is the rest, which is negative where the hole is better screened. Satellites, multiplets and vibrations are left out.", "method": "Plane-wave PAW DFT in VASP 6.6.1, in r²SCAN, HSE06 and PBEsol, all on that one structure, with a cutoff of 450 eV, real-space projectors, Gaussian smearing of 0.05 eV, the Γ point, and the Coulomb kernel cut off across the vacuum. The PAW files are O, Zr_sv, Hf_sv_GW and Cl_GW. Each energy is the difference of two self-consistent total energies, with and without the hole (ΔSCF). The hole is spherical and has no spin, and the rest of the core is frozen. The runs have no spin. The electron leaves the slab. Our own classical correction turns the thin slab, with a hole in every cell, into a thick solid with one hole. It treats the hole as a charge in a layered dielectric (after Komsa and Pasquarello, Phys. Rev. Lett. 110, 095505, 2013), whose permittivity is the slab's own answer to a field in r²SCAN. With a hole the bands' fillings are held, with few or no empty bands, so VASP's warnings of too few bands and of their order are expected. The energy is minimised until a step gains under 3 meV, or for at most 16 steps (twice, if those still gain over 30), in PBEsol from the ground state's orbitals, and then in each other functional from the last one's. That aims at the state which grows out of the ground state, though where the hole pulls an empty level down, electrons can drift into it. Charges are Bader's, from critic2, and count the hole's own. They're only a rough guide to a shift, since a hole makes its atom's basin swell, and the border between two atoms of one element moves easily. So a species' gain of Bader electrons overstates what the hole draws from the slab, most of all where its atom is bonded to the surface. A bond here is a distance within about 0.4 Å of the sum of two covalent radii.", "scale": "The calculation gives only differences, so each functional is made to match one measured line of each element, which no shift depends on: Hf 4f7/2 at 14.2 eV from the Fermi level in hafnium (as given by the X-Ray Data Booklet), with HSE06 made to match r²SCAN on HfCl4 gas instead; Cl 2p3/2 at 207.39 eV in HCl gas (as given by Beach, 1985); Zr 3d5/2 at 178.8 eV from the Fermi level in zirconium (as given by the X-Ray Data Booklet), with HSE06 made to match r²SCAN on ZrCl4 gas instead; O 1s at 539.9 eV in H2O gas (as given by Ozaki et al., 2016). ", "known_errors": "Our lab check was on OH, water and small molecules on oxides, half of them on TiO₂. r²SCAN missed 14 measured shifts between two lines of one element in one sample by 0.30 eV on average, or 11% of their mean size (HSE06 by 0.31 eV and PBEsol by 0.29 eV), and by 1.1 at most, and had the right sign in 14 of the 14 of 0.2 eV or more. It missed 4 distances between lines of unlike elements by 0.34 eV on average, or 0.16% (HSE06 by 0.26 eV and PBEsol by 0.53 eV), and by 0.5 at most. That met our own marks. It had no case like this one, with such a species on this sort of substrate, so these values' errors may be larger. A transition metal's own line in a compound is less sure: r²SCAN missed 6 measured shifts of Ti, Cr, Fe and Co between gases by 0.45 eV on average, or 18% (HSE06 by 0.30 eV). The scale of Hf and Zr is set in a metallic crystal, and carries over to other materials less well. On such scales r²SCAN's binding energies of gases were off from measurements by -0.1 to +0.1 eV for Sn, -1.2 to -0.3 eV for Ti, -1.1 to -0.3 eV for Cr, +0.3 to +0.4 eV for Fe and +0.2 to +0.9 eV for Co (at most 0.3%), and no other element was tested. A distance between such a line and another element's has that error too, and shifts between like compounds should be surer. On the molecules by which we chose the PAW files, r²SCAN's shifts differed on average from those of all-electron PySCF, whose whole core relaxes, by 0.04 eV for Hf (2%; 3 molecules; 0.25 eV in the final-state part alone), 0.09 eV for Cl (3%; 7 molecules; 0.03 eV in the final-state part alone), 0.05 eV for Zr (2%; 4 molecules; 0.05 eV in the final-state part alone) and 0.03 eV for O (2%; 8 molecules; 0.05 eV in the final-state part alone). In tests on a few insulators and semiconductors, a line moved by 0.03 eV on average and 0.16 at most with the holes twice as far apart, at the same coverage (21 holes, in PBEsol); by 0.03 eV on average and 0.10 at most with a thicker slab (9 holes, in PBEsol); by 0.01 eV on average and 0.08 at most with a finer k-mesh (15 holes, in PBEsol); by 0.03 eV on average and 0.13 at most with a cutoff of 600 eV and exact projectors (9 holes, in r²SCAN). Between our thin slabs of one compound, the distance of the substrate's own lines from each other varies by up to about 0.4 eV (0.7 in SrTiO₃). No shift of a surface species from a free molecule was checked against measurements, and such a one also has the error of the face's vacuum level. The lines are for this coverage, and include the field of the species in the other cells. In three PBEsol tests outside metals, a quarter of the coverage moved a line by 0.14 to 0.37 eV, or 14 to 27% of the species' change to the vacuum level. A line also depends on its structure: bonds 0.02 Å shorter moved one molecule's Hf 4f by 0.22 eV.", "doubts_on_the_structure": ["It counts as whole, but has 1 Hf–Cl bond stretched by over 18%, and so has gone part of the way to a reaction."], "substrate": {"about": "Its own lines are of a hole on one atom near the clean slab's middle, which is only 4 Å under its outermost atoms, moved by their initial-state shifts to the mean of that element's atoms there.", "binding_energy_eV": {"Zr 3d5/2": {"r²SCAN": 186.73, "HSE06": 186.76, "PBEsol": 186.43}, "O 1s": {"r²SCAN": 535.15, "HSE06": 535.18, "PBEsol": 535.34}}, "standard_deviation_of_those_atoms'_levels_in_r²SCAN_eV": {"Zr": 0.09, "O": 0.29}, "electronic_permittivity_in_the_slab's_middle_in_r²SCAN": 4.9, "change_of_the_vacuum_level_from_the_clean_face's_in_r²SCAN_eV": 0.94}, "lines": [{"line": "Hf 4f7/2", "atom": "Hf1", "which_is": "Hf in HfCl4, bonded to 4 Cl, and to 2 O of the surface", "atoms_like_it_with_itself": 1, "bond_lengths_ang": {"Cl": [2.34, 2.53, 2.53, 2.74], "surface O": [1.99, 2.1]}, "height_over_the_clean_face's_outermost_heavy_atom_ang": 1.3, "binding_energy_eV": {"r²SCAN": 22.1, "HSE06": 22.14, "PBEsol": 21.7}, "shifts": [{"from": "free HfCl4's Hf bonded to 4 Cl", "eV": {"r²SCAN": -2.17, "HSE06": -2.13, "PBEsol": -2.18}, "initial-state_part_in_r²SCAN_eV": -0.86, "final-state_part_in_r²SCAN_eV": -1.31}], "in_r²SCAN": {"bader_charge_without_and_with_the_hole_e": [2.47, 2.5], "species'_gain_of_bader_electrons_with_the_hole": 0.43, "correction_for_the_hole's_images_already_included_eV": 2.54}}, {"line": "Cl 2p3/2", "atom": "Cl2", "which_is": "Cl in HfCl4, bonded to Hf, and to 2 Zr of the surface", "atoms_like_it_with_itself": 1, "bond_lengths_ang": {"Hf": [2.74], "surface Zr": [2.94, 3.06]}, "height_over_the_clean_face's_outermost_heavy_atom_ang": 1.1, "binding_energy_eV": {"r²SCAN": 203.63, "HSE06": 203.66, "PBEsol": 203.66}, "shifts": [{"from": "free HfCl4's Cl bonded to Hf", "eV": {"r²SCAN": -2.5, "HSE06": -2.49, "PBEsol": -2.48}, "initial-state_part_in_r²SCAN_eV": -1.02, "final-state_part_in_r²SCAN_eV": -1.48}], "in_r²SCAN": {"bader_charge_without_and_with_the_hole_e": [-0.73, 0.0], "species'_gain_of_bader_electrons_with_the_hole": 0.19, "correction_for_the_hole's_images_already_included_eV": 2.47}}, {"line": "Cl 2p3/2", "atom": "Cl3", "which_is": "Cl in HfCl4, bonded to Hf, and to Zr of the surface", "atoms_like_it_with_itself": 2, "bond_lengths_ang": {"Hf": [2.53], "surface Zr": [2.8]}, "height_over_the_clean_face's_outermost_heavy_atom_ang": 1.7, "binding_energy_eV": {"r²SCAN": 203.55, "HSE06": 203.6, "PBEsol": 203.59}, "shifts": [{"from": "free HfCl4's Cl bonded to Hf", "eV": {"r²SCAN": -2.57, "HSE06": -2.55, "PBEsol": -2.55}, "initial-state_part_in_r²SCAN_eV": -1.28, "final-state_part_in_r²SCAN_eV": -1.29}], "in_r²SCAN": {"bader_charge_without_and_with_the_hole_e": [-0.69, 0.04], "species'_gain_of_bader_electrons_with_the_hole": 0.22, "range_of_the_like_atoms'_initial-state_shifts_from_this_one_eV": [0.0, 0.33], "correction_for_the_hole's_images_already_included_eV": 2.56}}, {"line": "Cl 2p3/2", "atom": "Cl4", "which_is": "Cl in HfCl4, bonded to Hf", "atoms_like_it_with_itself": 1, "bond_lengths_ang": {"Hf": [2.34]}, "height_over_the_clean_face's_outermost_heavy_atom_ang": 3.5, "binding_energy_eV": {"r²SCAN": 203.6, "HSE06": 203.65, "PBEsol": 203.65}, "shifts": [{"from": "free HfCl4's Cl bonded to Hf", "eV": {"r²SCAN": -2.53, "HSE06": -2.5, "PBEsol": -2.49}, "initial-state_part_in_r²SCAN_eV": -1.43, "final-state_part_in_r²SCAN_eV": -1.1}], "in_r²SCAN": {"bader_charge_without_and_with_the_hole_e": [-0.61, 0.1], "species'_gain_of_bader_electrons_with_the_hole": 0.25, "correction_for_the_hole's_images_already_included_eV": 2.79}}, {"line": "Zr 3d5/2", "atom": "Zr5", "which_is": "surface Zr bonded to 6 O, and to Cl of the species", "atoms_like_it_with_itself": 4, "bond_lengths_ang": {"O": [2.1, 2.12, 2.12, 2.14, 2.14, 2.2], "species Cl": [2.75]}, "height_over_the_clean_face's_outermost_heavy_atom_ang": -1.4, "binding_energy_eV": {"r²SCAN": 186.73, "HSE06": 186.78, "PBEsol": 186.41}, "shifts": [{"from": "the substrate's own line", "eV": {"r²SCAN": 0.0, "HSE06": 0.01, "PBEsol": -0.02}, "initial-state_part_in_r²SCAN_eV": -0.01, "final-state_part_in_r²SCAN_eV": 0.01}], "in_r²SCAN": {"bader_charge_without_and_with_the_hole_e": [2.63, 2.66], "range_of_the_like_atoms'_initial-state_shifts_from_this_one_eV": [-0.01, 0.21], "correction_for_the_hole's_images_already_included_eV": 2.23}}, {"line": "O 1s", "atom": "O6", "which_is": "surface O bonded to 3 Zr, and to Hf of the species", "atoms_like_it_with_itself": 1, "bond_lengths_ang": {"Zr": [2.12, 2.16, 2.57], "species Hf": [2.1]}, "height_over_the_clean_face's_outermost_heavy_atom_ang": -0.4, "binding_energy_eV": {"r²SCAN": 535.37, "HSE06": 535.43, "PBEsol": 535.54}, "shifts": [{"from": "the substrate's own line", "eV": {"r²SCAN": 0.22, "HSE06": 0.25, "PBEsol": 0.2}, "initial-state_part_in_r²SCAN_eV": 0.09, "final-state_part_in_r²SCAN_eV": 0.13}], "in_r²SCAN": {"bader_charge_without_and_with_the_hole_e": [-1.33, -0.83], "correction_for_the_hole's_images_already_included_eV": 2.35}}, {"line": "O 1s", "atom": "O7", "which_is": "surface O bonded to 2 Zr, and to Hf of the species", "atoms_like_it_with_itself": 1, "bond_lengths_ang": {"Zr": [2.16, 2.24], "species Hf": [1.99]}, "height_over_the_clean_face's_outermost_heavy_atom_ang": 0.1, "binding_energy_eV": {"r²SCAN": 535.32, "HSE06": 535.34, "PBEsol": 535.47}, "shifts": [{"from": "the substrate's own line", "eV": {"r²SCAN": 0.17, "HSE06": 0.16, "PBEsol": 0.13}, "initial-state_part_in_r²SCAN_eV": 0.04, "final-state_part_in_r²SCAN_eV": 0.13}], "in_r²SCAN": {"bader_charge_without_and_with_the_hole_e": [-1.28, -0.79], "correction_for_the_hole's_images_already_included_eV": 2.38}}], "agreement_of_the_functionals": {"shifts_whose_sign_they_agree_on": 6, "shifts_whose_sign_they_disagree_on": 0, "other_shifts_within_0.1_eV_of_zero_in_one_or_more": 1, "their_mean_span": "0.04 eV, or 3% of the shifts' mean size"}, "clean_face's_top_atoms'_binding_energies_in_r²SCAN_eV": ["O bonded to 2 Zr, 0.0 Å deep: 534.21", "Zr bonded to 6 O, 1.4 Å deep: 186.75", "O bonded to 3 Zr, 0.4 Å deep: 534.88", "Zr bonded to 7 O, 1.4 Å deep: 186.50", "O bonded to 4 Zr, 2.1 Å deep: 535.05", "O bonded to 3 Zr, 0.9 Å deep: 534.73", "O bonded to 3 Zr, 2.5 Å deep: 534.99"], "structure": {"about": "In Å, with z along the outward normal. The atoms with lines are numbered, and the rest of the species and the slab's nearest atoms follow.", "cell_ang": [[11.97, 0.0, 0.0], [-4.981, 11.115, 0.0], [0.0, 0.0, 23.0]], "atoms": ["Hf1 0.00 0.00 0.00", "Cl2 0.02 -2.74 -0.17", "Cl3 2.41 0.67 0.39", "Cl4 -0.77 -0.37 2.17", "Zr5 -0.05 3.20 -2.66", "O6 1.05 -0.64 -1.70", "O7 -1.55 0.06 -1.24", "Cl -0.31 2.51 -0.01", "O -2.04 2.57 -2.49", "O 0.36 1.21 -3.28", "Zr -0.62 -0.80 -2.99", "O -1.18 4.96 -2.37", "O 1.14 4.80 -3.45", "O 1.97 2.84 -2.02", "Zr 2.47 0.82 -2.41", "O -0.43 3.15 -4.83", "Zr -3.33 0.99 -2.25", "Zr 2.40 -2.79 -2.10", "O 0.54 -2.57 -3.45", "O 3.61 -1.04 -2.24", "O -2.37 0.17 -3.79", "O -1.91 -2.35 -2.68", "Zr -0.69 -4.16 -2.64", "O -3.70 6.42 -1.99", "O -4.48 -0.90 -1.83", "O 2.47 0.41 -4.44", "Zr 0.73 1.33 -5.36", "Zr -3.21 4.41 -2.49", "Zr 0.87 4.76 -5.59", "Zr 0.03 6.65 -2.74", "Zr 3.07 4.73 -2.22", "O 2.02 2.89 -5.51"]}, "run_times": ["the ground state of a slab in VASP, in PBEsol and then r²SCAN and then HSE06, with its answer to a field (113 atoms): 2,613 s on 16 vCPUs (AMD EPYC).", "a core hole of a slab in VASP, in PBEsol and then r²SCAN and then HSE06, 7 runs (113 atoms): 2,078 to 4,257 s each on 16 vCPUs (AMD EPYC, Intel Xeon)."]}